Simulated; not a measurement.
{"formula": "Gd3Co3Ga", "space_group": "Cmcm", "property": "Bader charges", "method": {"name": "r²SCAN, with Bader's analysis of the density", "program": "our DFT code", "known_error": "In our tests on over 100 crystals, our DFT code's and VASP's mean charges of an element differed by 0.01 e in the median, and by about 0.3 e at most, in perchlorates, where our DFT code's match a calculation with all the electrons."}, "notes": ["Sites are numbered by element in the order of the structure's list, and are given only where an element's atoms differ by 0.05 e or more.", "A Bader charge is not an oxidation state: in a salt it's usually smaller, and in an alloy it also counts how the atoms share the space.", "Our own script averages the atoms' charges, and gives any maximum of the density on a bond between two like atoms of a non-metal or metalloid to those atoms.", "Electrons between the atoms, as in an electride, count as an atom's unless the density has a maximum there.", "The remaining notes are on the crystal's structure and ground state.", "r²SCAN puts the magnetic metals Cr, Fe and Co too low in energy beside many of their compounds, so one that has been made can seem unstable, most of all where that element is among its competing phases.", "r²SCAN can give a metal moments that are too large, or that the real one lacks, and can choose the wrong order."], "structure": {"cell": {"a": 4.287, "b": 10.23, "c": 12.595}, "sites": [["Gd", "4c", 0, -0.0143, 0.25], ["Gd", "8f", 0, 0.2737, 0.1058], ["Co", "4c", 0, 0.6683, 0.25], ["Co", "8f", 0, 0.434, 0.5857], ["Ga", "4a", 0, 0, 0]], "relaxed_in": "r²SCAN", "starting_structure": "a calculated one from the Open Quantum Materials Database"}, "values": {"mean_charges_e": {"Gd": 1.26, "Co": -1.03, "Ga": -0.71}, "charges_of_unlike_sites_e": {"Co1": -1.3, "Co2": -0.89}, "mean_basin_volumes_Å3": {"Gd": 19.5, "Co": 19.6, "Ga": 20.8}}, "ground_state": {"method": "r²SCAN", "program": "our DFT code", "energy_above_hull_meV_per_atom": 52, "magnetic_order": "ferrimagnetic"}, "run_times": {"this_property": ["Our DFT code, r²SCAN single point with Bader charges (14 atoms, 324 k-points, spin-polarised): 2.0 min on 16 vCPUs (AMD EPYC)."]}}